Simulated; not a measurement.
{"material": "amorphous SiO₂/largely crystalline HfO₂ with an oxide layer of 75% Be and 25% Ce", "family": "dipole layers between amorphous silica and largely crystalline hafnia", "design": {"dopant": "Be", "codopant": "Ce", "share": 25}, "added_cations_1e14_per_cm2": {"Be": 5.44, "Ce": 1.81}, "method": "Learned potentials made this structure. NEP89 quenched the two films, and PET-MAD relaxed them, and then, with every mass set to 25 u, melted the middle of the stack at 5000 K, held it at 3200 K for 4.5 ps, cooled it to 1400 K in 9 ps and then to 100 K, and relaxed it. r²SCAN at 500 eV (PAW, Γ point, dipole correction) then relaxed it for up to 12 steps, towards 0.12 eV/Å. Atoms tagged 0 stayed where the potentials put them, and those tagged 2 moved as one body. The undoped stacks' and crystalline oxides' values were calculated beforehand in the DFT code, with the same PAW files. A threshold shift is the vacuum step of a blank, which is the same stack with a layer of HfO₂, less this stack's.", "check_against_measurements": "This method missed its check: for six elements, differences between mean shifts were 0.32 V off, where 0.25 was allowed and predicting no change gives 0.44. That supports a large change's direction, and not its size. The other quantities are unchecked. No measured shift was compared for Be. No measured shift was compared for Ce.", "limits": "There is no silicon channel, gate metal or fixed charge, and the layer was put at the interface by hand. The potentials have no explicit long-range electrostatics. PET-MAD's energies favour large dipoles more than r²SCAN's do, so it probably exaggerates differences between layers. The slab's free faces can set its gap. The melt's height is fixed by an assumed volume for each oxide, which the added thickness mostly repeats.", "note": "This is one small glass. Its step scatters from glass to glass by 0.6 to 1.2 V, depending on the layer, so only the mean of many is a prediction. A state's shares are as the DFT code divides it among the atoms, and another division would give other shares.", "zero_of_the_shifts": "The blank only adds HfO₂ to HfO₂, which should shift nothing, yet its vacuum step lies 0.26 ± 0.05 V from that of the stack with no layer, for an unknown cause. So the zero of these shifts is unsure by about that much, and those from the blank were mostly more negative than the measured ones. This layer's mean shift is negative from the blank and positive from the stack with no layer, so the calculation doesn't show which way it moves a threshold.", "threshold_shift_of_all_cells_V": {"mean": -0.1, "standard_error": 0.067, "cells": 124, "mean_from_the_stack_with_no_layer": 0.153}, "r2SCAN": {"vacuum_step_hafnia_less_silica_eV": -2.278, "slab_gap_eV": 0.89, "highest_filled_state_shares": {"Si": 0.01, "O": 0.91, "Hf": 0.05, "Be": 0.02, "Ce": 0.01}, "lowest_empty_state_shares": {"Si": 0.0, "O": 0.04, "Hf": 0.0, "Be": 0.0, "Ce": 0.96}, "threshold_shift_V": 0.662, "largest_force_left_eV_per_angstrom": 0.091, "dopants": {"Be": {"effective_coordination_number": 3.2, "oxygen_bond_angstrom": 1.592, "share_of_its_oxygens_on_Si": 0.47, "share_of_its_oxygens_on_Hf": 0.41}, "Ce": {"effective_coordination_number": 3.93, "oxygen_bond_angstrom": 2.219, "share_of_its_oxygens_on_Si": 0.12, "share_of_its_oxygens_on_Hf": 0.62}}, "Si_O_Si_bridges": 45, "oxygens_on_one_Si": 7, "O_O_bonds": 0}, "structure_from_the_learned_potentials": {"cell_angstrom": [10.5, 10.5, 28.0], "elements": "Si O Si O O O O O O Si O O O O Si Si O Si O Si O O O O Si O Si Si O O Si O O Si Si Si O O O Si O Si O O O Si Si Si Si O O O O O O O O O O O Si Si O O Si O O Si O O O O Hf O O O O O O O O O O O Hf Hf Hf O Hf O O O O O Hf Hf O O Hf O Hf O O O Hf O O O O Hf Hf O O Hf O O O O Hf Hf O O Hf Hf O O Hf O O Hf O O O Hf Hf O O O Hf O Hf O Hf O Be Be O O O O O Be Be O Be Ce Be O O O Ce O", "tags": "111010101100101011100001100001100000100110101101111001101110001000011100111121222112111212221112212122221211222122212111211211122111122112212222111111111111111111", "positions_angstrom": [[5.318, 8.133, 11.796], [10.336, 1.004, 10.256], [2.515, 8.82, 11.349], [9.895, 1.526, 6.127], [5.56, 6.652, 12.288], [2.95, 8.216, 5.405], [3.824, 8.602, 12.301], [3.954, 6.67, 8.83], [9.068, 2.595, 11.993], [9.81, 1.154, 11.808], [7.539, 0.433, 5.358], [5.524, 9.154, 5.33], [1.47, 7.62, 11.682], [8.316, 4.594, 7.77], [7.736, 9.493, 11.427], [4.426, 3.384, 8.653], [4.028, 1.326, 12.22], [7.252, 4.654, 8.963], [1.852, 2.604, 10.357], [0.412, 2.685, 6.67], [1.203, 8.597, 7.316], [1.874, 0.763, 8.294], [1.94, 2.366, 6.254], [9.937, 5.916, 11.096], [8.912, 6.927, 10.348], [10.326, 4.081, 6.105], [7.068, 9.426, 5.8], [8.041, 10.284, 8.4], [0.317, 2.795, 8.299], [7.675, 6.126, 9.614], [2.378, 1.049, 12.59], [9.375, 7.399, 7.35], [2.1, 6.208, 6.899], [9.219, 7.242, 5.733], [4.06, 9.236, 6.06], [2.875, 1.327, 7.104], [2.18, 2.732, 12.783], [3.12, 4.274, 8.324], [8.546, 5.795, 5.408], [7.642, 3.302, 11.711], [6.352, 9.33, 12.262], [1.636, 7.568, 6.126], [8.251, 7.966, 11.374], [5.764, 4.244, 8.3], [7.534, 3.559, 10.108], [4.869, 2.63, 11.771], [8.265, 1.59, 6.236], [4.181, 8.231, 9.061], [1.053, 6.161, 11.073], [6.441, 2.182, 12.084], [7.592, 10.111, 9.919], [0.289, 7.352, 5.2], [3.415, 0.221, 6.061], [1.708, 4.999, 11.983], [2.842, 8.778, 9.768], [9.588, 9.929, 8.064], [0.837, 8.598, 18.629], [7.253, 4.594, 12.553], [8.747, 10.488, 12.182], [7.849, 1.303, 7.814], [10.303, 8.498, 8.114], [2.657, 5.803, 8.374], [1.534, 5.993, 9.519], [7.112, 9.356, 7.432], [8.732, 4.411, 6.227], [4.313, 8.902, 7.611], [8.168, 8.371, 5.199], [0.986, 1.739, 9.337], [2.064, 10.334, 11.544], [10.028, 7.91, 9.594], [4.19, 2.051, 7.75], [7.878, 3.098, 5.734], [4.387, 10.088, 17.159], [6.162, 0.902, 17.134], [7.766, 3.35, 18.98], [3.264, 8.729, 15.8], [0.718, 4.305, 22.8], [4.262, 3.269, 18.611], [4.22, 4.306, 22.8], [0.719, 9.555, 22.801], [9.471, 1.896, 20.791], [4.063, 8.545, 18.552], [2.382, 3.89, 17.024], [7.72, 9.554, 22.8], [7.724, 9.991, 17.64], [4.459, 4.649, 17.02], [5.906, 7.403, 18.613], [4.221, 9.554, 22.8], [2.441, 7.384, 18.724], [5.97, 9.871, 20.981], [5.968, 1.898, 20.791], [9.471, 9.871, 20.98], [8.081, 2.18, 15.093], [4.165, 6.004, 18.941], [0.663, 4.855, 17.513], [2.469, 8.404, 22.371], [4.216, 7.114, 22.738], [0.542, 2.468, 15.155], [9.471, 3.154, 22.373], [0.511, 1.061, 12.874], [4.22, 5.739, 21.27], [7.722, 4.305, 22.801], [7.722, 7.112, 22.741], [4.221, 1.864, 22.748], [9.486, 7.502, 18.664], [2.469, 4.623, 20.982], [9.326, 8.89, 17.17], [9.43, 6.081, 17.211], [9.471, 4.618, 20.978], [5.97, 3.154, 22.374], [9.471, 8.403, 22.372], [0.424, 10.238, 15.35], [0.72, 7.112, 22.745], [4.221, 0.492, 21.275], [2.464, 7.15, 20.787], [1.904, 6.608, 16.948], [0.721, 1.864, 22.746], [6.251, 3.526, 16.955], [7.778, 4.813, 17.562], [0.513, 10.187, 17.209], [2.472, 1.902, 20.793], [4.334, 0.777, 19.064], [9.515, 2.22, 18.738], [2.47, 3.156, 22.375], [0.746, 3.346, 18.878], [0.712, 6.023, 19.168], [2.497, 2.135, 18.605], [5.971, 4.622, 20.983], [5.971, 7.147, 20.789], [6.003, 2.196, 18.689], [7.708, 6.038, 19.155], [7.726, 0.792, 19.195], [6.102, 8.855, 17.144], [7.721, 0.489, 21.273], [0.719, 5.741, 21.271], [7.695, 8.531, 19.055], [4.287, 3.182, 15.433], [7.72, 1.862, 22.743], [0.721, 0.491, 21.274], [2.478, 0.509, 14.13], [7.722, 5.738, 21.271], [9.473, 7.147, 20.789], [5.97, 8.404, 22.371], [2.471, 9.875, 20.984], [9.578, 2.473, 15.718], [1.824, 3.554, 11.51], [4.616, 2.99, 10.214], [2.498, 0.632, 17.253], [4.77, 0.156, 15.198], [9.349, 0.969, 17.177], [4.678, 3.986, 12.695], [0.83, 0.957, 14.509], [3.431, 9.962, 14.751], [5.367, 8.335, 10.145], [5.821, 5.186, 12.544], [6.132, 1.926, 14.888], [2.975, 7.166, 15.854], [3.652, 5.792, 15.432], [9.47, 3.597, 16.994], [0.673, 0.856, 19.108], [2.587, 3.937, 14.455], [6.099, 6.021, 17.133]]}, "structure_after_r2SCAN": {"cell_angstrom": [10.5, 10.5, 28.0], "elements": "Si O Si O O O O O O Si O O O O Si Si O Si O Si O O O O Si O Si Si O O Si O O Si Si Si O O O Si O Si O O O Si Si Si Si O O O O O O O O O O O Si Si O O Si O O Si O O O O Hf O O O O O O O O O O O Hf Hf Hf O Hf O O O O O Hf Hf O O Hf O Hf O O O Hf O O O O Hf Hf O O Hf O O O O Hf Hf O O Hf Hf O O Hf O O Hf O O O Hf Hf O O O Hf O Hf O Hf O Be Be O O O O O Be Be O Be Ce Be O O O Ce O", "tags": "111010101100101011100001100001100000100110101101111001101110001000011100111121222112111212221112212122221211222122212111211211122111122112212222111111111111111111", "positions_angstrom": [[5.348, 8.092, 11.752], [10.322, 0.976, 10.222], [2.521, 8.79, 11.356], [9.895, 1.526, 6.127], [5.621, 6.595, 12.212], [2.95, 8.216, 5.405], [3.85, 8.526, 12.258], [3.954, 6.67, 8.83], [9.046, 2.589, 11.942], [9.813, 1.168, 11.763], [7.539, 0.433, 5.358], [5.524, 9.154, 5.33], [1.454, 7.603, 11.669], [8.316, 4.594, 7.77], [7.763, 9.49, 11.432], [4.426, 3.384, 8.653], [3.993, 1.276, 12.047], [7.238, 4.704, 8.944], [1.827, 2.535, 10.415], [0.412, 2.685, 6.67], [1.203, 8.597, 7.316], [1.874, 0.763, 8.294], [1.94, 2.366, 6.254], [9.911, 5.9, 11.077], [8.916, 6.941, 10.321], [10.326, 4.081, 6.105], [7.068, 9.426, 5.8], [8.041, 10.284, 8.4], [0.317, 2.795, 8.299], [7.666, 6.188, 9.572], [2.369, 1.106, 12.492], [9.375, 7.399, 7.35], [2.1, 6.208, 6.899], [9.219, 7.242, 5.733], [4.06, 9.236, 6.06], [2.875, 1.327, 7.104], [2.322, 2.818, 12.778], [3.12, 4.274, 8.324], [8.546, 5.795, 5.408], [7.621, 3.288, 11.725], [6.372, 9.287, 12.249], [1.636, 7.568, 6.126], [8.296, 7.97, 11.383], [5.764, 4.244, 8.3], [7.488, 3.692, 10.174], [4.864, 2.587, 11.726], [8.265, 1.59, 6.236], [4.183, 8.233, 9.055], [1.025, 6.162, 11.043], [6.437, 2.14, 12.025], [7.608, 10.116, 9.931], [0.289, 7.352, 5.2], [3.415, 0.221, 6.061], [1.679, 5.008, 11.973], [2.852, 8.789, 9.776], [9.588, 9.929, 8.064], [0.966, 9.293, 18.547], [7.228, 4.462, 12.757], [8.798, 10.474, 12.19], [7.849, 1.303, 7.814], [10.303, 8.498, 8.114], [2.657, 5.803, 8.374], [1.522, 5.97, 9.509], [7.112, 9.356, 7.432], [8.732, 4.411, 6.227], [4.313, 8.902, 7.611], [8.168, 8.371, 5.199], [0.976, 1.724, 9.323], [1.998, 10.264, 11.63], [10.057, 7.905, 9.594], [4.19, 2.051, 7.75], [7.878, 3.098, 5.734], [4.496, 10.786, 17.125], [6.224, 1.601, 17.093], [7.855, 4.107, 18.873], [3.461, 9.248, 15.824], [0.816, 5.095, 22.742], [4.354, 4.017, 18.464], [4.317, 5.095, 22.742], [0.817, 10.344, 22.743], [9.569, 2.686, 20.733], [4.177, 9.304, 18.552], [2.383, 4.437, 16.874], [7.817, 10.343, 22.742], [7.8, 10.69, 17.611], [4.538, 5.264, 16.773], [5.99, 8.097, 18.568], [4.318, 10.344, 22.742], [2.594, 8.091, 18.671], [6.068, 10.661, 20.923], [6.066, 2.688, 20.733], [9.568, 10.66, 20.922], [8.207, 2.613, 15.072], [4.27, 6.788, 19.001], [0.77, 5.574, 17.48], [2.566, 9.193, 22.313], [4.314, 7.903, 22.68], [0.665, 2.843, 15.04], [9.568, 3.944, 22.315], [0.551, 1.249, 12.798], [4.318, 6.528, 21.212], [7.82, 5.094, 22.743], [7.82, 7.902, 22.683], [4.319, 2.654, 22.69], [9.571, 8.208, 18.617], [2.567, 5.413, 20.924], [9.405, 9.615, 17.189], [9.547, 6.78, 17.16], [9.568, 5.408, 20.92], [6.068, 3.943, 22.316], [9.568, 9.193, 22.314], [0.45, 10.655, 15.359], [0.818, 7.902, 22.687], [4.319, 1.282, 21.217], [2.562, 7.939, 20.729], [2.094, 7.18, 16.935], [0.818, 2.653, 22.688], [6.396, 4.204, 16.764], [7.875, 5.532, 17.45], [0.639, 10.854, 17.196], [2.569, 2.691, 20.735], [4.415, 1.555, 19.01], [9.625, 2.968, 18.673], [2.568, 3.945, 22.317], [0.851, 4.1, 18.862], [0.806, 6.77, 19.12], [2.595, 2.851, 18.526], [6.069, 5.411, 20.925], [6.068, 7.937, 20.731], [6.093, 2.943, 18.601], [7.81, 6.782, 19.063], [7.849, 1.558, 19.116], [6.207, 9.546, 17.105], [7.819, 1.278, 21.215], [0.817, 6.53, 21.213], [7.771, 9.274, 19.036], [4.338, 3.716, 15.388], [7.818, 2.652, 22.685], [0.819, 1.281, 21.216], [2.495, 0.706, 14.075], [7.82, 6.528, 21.213], [9.571, 7.936, 20.731], [6.068, 9.194, 22.313], [2.569, 10.665, 20.926], [9.68, 2.863, 15.768], [1.864, 3.568, 11.503], [4.597, 3.034, 10.212], [2.592, 1.315, 17.191], [4.841, 0.787, 15.147], [9.52, 1.715, 17.084], [4.73, 3.929, 12.691], [0.911, 1.239, 14.418], [3.595, 10.409, 14.75], [5.392, 8.32, 10.114], [5.828, 5.145, 12.541], [6.242, 2.589, 14.798], [3.109, 7.698, 15.78], [3.71, 6.337, 15.274], [9.619, 4.27, 16.888], [0.769, 1.604, 19.054], [2.466, 4.117, 14.407], [6.135, 6.672, 17.104]]}, "run_times": ["melt and quench of 2 cells with the learned potential PET-MAD, 64 runs (162 atoms): 1,854 to 4,591 s each on 4 vCPUs (AMD EPYC, Intel Xeon).", "r²SCAN relaxation, 128 runs (162 atoms): 320 to 6,192 s each on 16 vCPUs (AMD EPYC, Intel Xeon).", "HSE06 single point, 4 runs (162 atoms): 455 to 1,738 s each on 16 vCPUs (AMD EPYC, Intel Xeon)."]}